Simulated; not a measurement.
{"formula": "RhPO4", "space_group": "Imma", "property": "electric field gradients and quadrupole couplings", "method": {"name": "r²SCAN", "program": "dft", "known_error": "In our tests on 74 crystals, 83 quadrupole couplings of various elements lay typically 10% from the measured ones, and within 25% four times in five, though small ones can be far off."}, "notes": ["The gradients are for atoms at rest. Vzz is the tensor's principal value of largest size. A coupling is the size of eQVzz/h, for the isotope's tabulated quadrupole moment Q (Stone, IAEA, INDC(NDS)-0833, 2021). A site's number counts its element's sites in the structure's order.", "The remaining notes are on the crystal's structure and ground state.", "In our tests on compounds of Rh, Ir, Pd, Pt or Au with oxygen or a halogen, the gap in r²SCAN was typically 30 to 50% narrower than HSE06's, which may itself be too wide."], "values": {"sites": {"Rh1": {"Vzz_1e21_V_per_m2": 4.97, "asymmetry": 0.71}, "Rh2": {"Vzz_1e21_V_per_m2": -5.65, "asymmetry": 0.41}, "P1": {"Vzz_1e21_V_per_m2": -3.76, "asymmetry": 0.42}, "P2": {"Vzz_1e21_V_per_m2": -5.54, "asymmetry": 0.59}, "O1": {"Vzz_1e21_V_per_m2": 12.3, "asymmetry": 0.54, "Vzz_axis": "at 21° to its shortest bond (to P)", "isotope": "17O", "quadrupole_coupling_size_MHz": 7.62, "highest_NQR_line_MHz": 2.17}, "O2": {"Vzz_1e21_V_per_m2": -11.8, "asymmetry": 0.63, "Vzz_axis": "at 77° to its shortest bond (to P)", "isotope": "17O", "quadrupole_coupling_size_MHz": 7.33, "highest_NQR_line_MHz": 2.06}, "O3": {"Vzz_1e21_V_per_m2": -11.8, "asymmetry": 0.29, "Vzz_axis": "at 79° to its shortest bond (to P)", "isotope": "17O", "quadrupole_coupling_size_MHz": 7.33, "highest_NQR_line_MHz": 2.16}, "O4": {"Vzz_1e21_V_per_m2": 11.5, "asymmetry": 0.36, "Vzz_axis": "at 19° to its shortest bond (to P)", "isotope": "17O", "quadrupole_coupling_size_MHz": 7.15, "highest_NQR_line_MHz": 2.09}}}, "structure": {"cell": {"a": 10.419, "b": 13.165, "c": 6.413}, "sites": [["Rh", "4a", 0, 0, 0], ["Rh", "8g", 0.25, 0.1314, 0.25], ["P", "4e", 0, 0.25, 0.0808], ["P", "8g", 0.25, 0.5758, 0.25], ["O", "8h", 0, 0.1535, 0.9522], ["O", "8i", 0.1223, 0.25, 0.2267], ["O", "16j", 0.1373, 0.0069, 0.2223], ["O", "16j", 0.2243, 0.1386, 0.5604]], "relaxed_in": "r²SCAN", "starting_structure": "a calculated one from the Materials Project"}, "ground_state": {"method": "r²SCAN", "program": "dft", "energy_above_hull_meV_per_atom": 0, "magnetic_order": "none"}, "notes_on_the_results": {"notes": ["By Löwdin's projections, O1's p orbital along the axis of Vzz holds 1.50 electrons, and the two across it 1.78 each on average; O2's p orbital along the axis of Vzz holds 1.84 electrons, and the two across it 1.58 each on average; O3's p orbital along the axis of Vzz holds 1.84 electrons, and the two across it 1.57 each on average. These counts move charge from anions to cations, so they compare only between sites with like neighbours, and to about 0.03 electron. In our tests such counts followed large changes of a gradient, but not always those of about 10%."]}, "run_times": {"this_property": ["r²SCAN single point with electric field gradients (36 atoms, 96 k-points): 12 s on 16 vCPUs (AMD EPYC).", "r²SCAN single point (36 atoms, 96 k-points): 23 s on 16 vCPUs (AMD EPYC).", "Together these used 9.3 vCPU-minutes."]}}